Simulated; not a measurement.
{"formula": "Ti2PdAl", "space_group": "Cmmm", "property": "plasma frequency and Fermi velocity", "method": {"name": "r²SCAN", "program": "The DFT code and BoltzTraP2 26.3.1", "known_error": "In our tests on 28 metals, its plasma frequencies missed the measured ones by 13% in the median and were mostly too high, most of all in the magnets Fe and FeSn, at 1.7 and 2.6 times the measured."}, "notes": ["BoltzTraP2 interpolated the bands from 5016 irreducible k-points. The sums over the Fermi surface are at 300 K, without spin–orbit coupling. The plasma frequency is Drude's, unscreened. All electrons are taken to have one mean free path λ, which isn't calculated. Correlations that make electrons heavier are left out.", "These are the figures of the magnetic order that is given, and can change much with that order.", "The remaining notes are on the crystal's structure and ground state.", "r²SCAN can give a metal moments that are too large, or that the real one lacks, and can choose the wrong order."], "caution": "The crystal's structure or ground state is in some doubt; see the notes after the results.", "values": {"plasma_frequency_eV": 3.58, "rms_fermi_velocity_1e5_m_per_s": 3.51, "resistivity_times_mean_free_path_1e-16_ohm_m2": 14.5, "lowest_plasma_frequency_eV": 2.73, "highest_plasma_frequency_eV": 4.51, "resistivity_times_mean_free_path_along_best_axis_1e-16_ohm_m2": 9.83, "resistivity_times_mean_free_path_along_worst_axis_1e-16_ohm_m2": 22.0}, "structure": {"cell": {"a": 5.542, "b": 8.048, "c": 2.84}, "sites": [["Ti", "4e", 0.25, 0.25, 0], ["Pd", "2c", 0.5, 0, 0.5], ["Al", "2d", 0, 0, 0.5]], "relaxed_in": "r²SCAN", "starting_structure": "a calculated one from the Alexandria database"}, "ground_state": {"method": "r²SCAN", "program": "dft", "energy_above_hull_meV_per_atom": 47, "magnetic_order": "antiferromagnetic", "kind_of_order_is_decided_in_this_method": false}, "notes_on_the_results": {"notes": ["The plasma frequency is 4.51 eV along a, 3.29 along c and 2.73 along b, with a root mean square of 3.58. On their own k-mesh, these sums have 0.63 states per eV and atom at the Fermi level.", "The resistivity times λ is 9.83 × 10⁻¹⁶ Ω m² along a, 16.7 along c and 22.0 along b, with a harmonic mean of 14.5.", "The remaining notes are on the crystal's structure and ground state.", "The magnetic order is undecided, since the lowest states are too close to rank with confidence."]}, "run_times": {"this_property": ["r²SCAN single point with band energies, 16 runs (8 atoms, 1,632 k-points, spin-polarised): from 32 s (bands at 836 k-points) to 79 s (bands at 700 k-points) on 16 vCPUs, summing to 14 min.", "BoltzTraP2, band interpolation and Boltzmann transport, 4 runs (8 atoms, 14 bands): from 6 s (120 irreducible k-points) to 34 s (1,836 irreducible k-points) on 4 vCPUs (AMD EPYC), summing to 58 s.", "BoltzTraP2, band interpolation and Boltzmann transport (8 atoms, 14 bands, 5,016 irreducible k-points): 82 s on 32 vCPUs (AMD EPYC).", "Together these used 4.6 vCPU-hours."]}}